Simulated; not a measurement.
{"formula": "YCo9Si2", "space_group": "I4_1/amd", "property": "magnetic moments under pressure", "method": {"name": "r²SCAN, from cells of slightly less and more volume with the shape and atoms relaxed, at 0 K", "program": "dft", "known_error": "In our tests of r²SCAN on three strongly magnetic metals, the net moment's fall with pressure was within 12% of the measured one in two of them, but three times too small in YFe₂, and in 29 crystals whose d ln m/d ln V was 1 or more, another meta-GGA found no magnetic order in half, and typically differed by a factor of two in the rest."}, "notes": ["The remaining notes are on the crystal's structure and ground state.", "r²SCAN puts the magnetic metals Cr, Fe and Co too low in energy beside many of their compounds, so one that has been made can seem unstable, most of all where that element is among its competing phases.", "r²SCAN can give a metal moments that are too large, or that the real one lacks, and can choose the wrong order."], "values": {"log_moment_slope_with_log_volume": 1.09, "hydrostatic_bulk_modulus_GPa": 154}, "structure": {"origin_choice": 2, "cell": {"a": 9.53, "c": 6.457}, "sites": [["Y", "4a", 0, 0.75, 0.125], ["Co", "4b", 0, 0.25, 0.375], ["Co", "32i", 0.1217, 0.0419, 0.1905], ["Si", "8d", 0, 0, 0.5]], "relaxed_in": "r²SCAN", "starting_structure": "a calculated one from the Materials Project"}, "ground_state": {"method": "r²SCAN", "program": "dft", "energy_above_hull_meV_per_atom": 96, "magnetic_order": "ferromagnetic"}, "notes_on_the_results": {"notes": ["With 2% less and more volume (steps of 0.02 in ln V), and the shape and atoms relaxed, in the same magnetic order, the pressure changes by +2.94 and −3.23 GPa, which is a bulk modulus of 154 GPa. Each 1% of volume changes a by 0.21% and c by 0.57%.", "The integral of the spin density's size, which is 1.34 μB per atom, changes by −2.39% when squeezed and by +1.96% when stretched, so d ln m/d ln V is 1.09. The net moment changes by −0.332 and +0.252 μB per formula unit."]}, "run_times": {"this_property": ["r²SCAN relaxation in a fixed cell, 7 runs (24 atoms, 320 k-points, spin-polarised): from 50 s (2 steps) to 89 s (3 steps) on 16 vCPUs, summing to 7.5 min."]}}